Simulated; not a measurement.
{"formula": "AgCu2NbSe4", "space_group": "P-42m", "property": "Seebeck coefficient against doping and temperature", "of": {"carriers": "electrons"}, "method": {"name": "Boltzmann equation at a constant relaxation time, on HSE06's bands with spin–orbit coupling, as our own script fitted them to its levels and r²SCAN's", "program": "The DFT code and BoltzTraP2 26.3.1", "known_error": "In our only tests with gaps over 1 eV in r²SCAN, on three oxides and TiCoSb, whose gaps reach 2.2 eV, it fell short of all 14 measured coefficients, typically by a third."}, "notes": ["Each mass is that of one parabolic band with as many electrons and the same conductivity or Seebeck coefficient.", "The values without an axis are for grains of all orientations side by side.", "While one sign of carrier conducts, the coefficient depends on how the relaxation time changes with energy, and not on its length. The second set of values has scattering in proportion to the density of states, which in doped crystals missed measurements by more, nearly always falling short, and sometimes had the wrong sign.", "Doping only moves the Fermi level in the static crystal's bands, which is crude at 10²¹ per cm³. Phonon drag and polarons are left out, and whether the crystal can be so doped or so heated isn't calculated.", "The remaining notes are on the crystal's structure and ground state.", "r²SCAN+rVV10 puts Cu's and Ag's filled d levels too high, so such a compound's gap is typically 0.6 to 1.1 eV too narrow, and can close."], "caution": "Some of these results are doubtful; see the notes after them.", "structure": {"cell": {"a": 5.649, "c": 6.034}, "sites": [["Ag", "1a", 0, 0, 0], ["Cu", "2f", 0.5, 0, 0.5], ["Nb", "1c", 0, 0, 0.5], ["Se", "4n", 0.2566, 0.2566, 0.274]], "relaxed_in": "r²SCAN+rVV10", "starting_structure": "a calculated one, made by putting other elements into a structure from the Materials Project or the Crystallography Open Database and relaxing it with the learned potential PET-OMat"}, "values": {"net_doping_per_cm3": [1e+18, 1e+19, 1e+20, 1e+21], "seebeck_coefficient_microvolt_per_K": {"300 K": [-503, -307, -134, -71], "600 K": [-624, -427, -243, -110], "900 K": [-698, -501, -308, -140]}, "seebeck_coefficient_with_scattering_by_density_of_states_microvolt_per_K": {"300 K": [-456, -260, -86, -21], "600 K": [-538, -341, -152, -32], "900 K": [-600, -402, -209, -56]}, "seebeck_coefficient_by_axis_microvolt_per_K": {"a": {"300 K": [-504, -308, -134, -70], "600 K": [-623, -426, -242, -111], "900 K": [-698, -500, -308, -141]}, "c": {"300 K": [-501, -305, -133, -74], "600 K": [-626, -429, -246, -109], "900 K": [-700, -502, -310, -139]}}, "conductivity_over_relaxation_time_1e18_per_ohm_m_s": {"300 K": [0.026, 0.26, 2.6, 23], "600 K": [0.024, 0.24, 2.4, 21], "900 K": [0.021, 0.21, 2.1, 18]}, "conductivity_over_relaxation_time_by_axis_1e18_per_ohm_m_s": {"a": {"300 K": [0.029, 0.29, 2.9, 25], "600 K": [0.027, 0.27, 2.7, 23], "900 K": [0.024, 0.24, 2.3, 20]}, "c": {"300 K": [0.02, 0.2, 1.9, 18], "600 K": [0.018, 0.18, 1.8, 16], "900 K": [0.016, 0.16, 1.6, 14]}}, "undoped_seebeck_coefficient_microvolt_per_K": {"900 K": 228}, "undoped_seebeck_coefficient_with_scattering_by_density_of_states_microvolt_per_K": {"900 K": 197}, "undoped_seebeck_coefficient_by_axis_microvolt_per_K": {"a": {"900 K": 13}, "c": {"900 K": 580}}, "undoped_conductivity_over_relaxation_time_1e18_per_ohm_m_s": {"900 K": 2.9e-05}, "undoped_conductivity_over_relaxation_time_by_axis_1e18_per_ohm_m_s": {"a": {"900 K": 2.7e-05}, "c": {"900 K": 3.3e-05}}, "undoped_carriers_of_each_sign_per_cm3": {"900 K": 570000000000000.0}, "fermi_level_above_the_conduction_band_bottom_eV": {"300 K": [-0.09, -0.02, 0.06, 0.24], "600 K": [-0.23, -0.11, 0.02, 0.22], "900 K": [-0.42, -0.24, -0.05, 0.18]}, "conductivity_mass_in_electron_masses": {"300 K": [1.1, 1.1, 1.1, 1.2], "600 K": [1.2, 1.2, 1.2, 1.4], "900 K": [1.3, 1.3, 1.4, 1.6]}, "seebeck_mass_in_electron_masses": {"300 K": [1.1, 1.1, 1.1, 2.4], "600 K": [1.4, 1.4, 1.5, 2.0], "900 K": [1.6, 1.6, 1.7, 1.9]}, "highest_power_factor_over_relaxation_time_1e10_W_per_m_K2_s": {"300 K": 11, "600 K": 26, "900 K": 35}, "doping_at_that_power_factor_per_cm3": {"300 K": 1e+21, "600 K": 8e+20, "900 K": 8e+20}, "seebeck_coefficient_at_that_power_factor_microvolt_per_K": {"300 K": -71, "600 K": -123, "900 K": -159}, "with_a_coefficient_of_at_least_100_microvolt_per_K": {"highest_power_factor_over_relaxation_time_1e10_W_per_m_K2_s": {"300 K": 5.1}, "doping_at_that_power_factor_per_cm3": {"300 K": 2e+20}, "seebeck_coefficient_at_that_power_factor_microvolt_per_K": {"300 K": -100}}, "gap_of_these_bands_eV": 1.98}, "ground_state": {"method": "r²SCAN+rVV10", "program": "dft", "energy_above_hull_meV_per_atom": 0, "magnetic_order": "none"}, "notes_on_the_results": {"notes": ["The bands are r²SCAN's, corrected by a fit to HSE06's own levels at 48 k-points. Near the edges the fit misses a point that is left out of it by about 6 meV, on average.", "The bands have a gap of 1.98 eV, against a gap of 1.39 eV in r²SCAN with spin–orbit coupling.", "Within 0.3 eV of their bottom, the conduction bands have minima at Z (one valley) and at X (2 valleys, 0.17 eV higher). Valleys with a barrier of under 15 meV between them count as one. Where two bands cross, the interpolation can make the crossing look like a valley.", "The sums count the calculated bands' states within 1.2 eV of the band edges, with BoltzTraP2's limit on the Fermi function's argument (fd._FD_XMAX) set to 60. For the second set, our script finds the mean squared velocity at each energy in bins of 0.005 meV, on up to eight randomly shifted k-meshes.", "BoltzTraP2 interpolated the bands from 130 k-points that symmetry leaves distinct, and misses further points near the edges by about 2 meV. As a check, the sums were repeated with those further points in the interpolation, with other random shifts. That changes the given tables of Seebeck coefficients and conductivities by 3% or less, with a coefficient's size taken as at least 86 μV/K and at most 500.", "The undoped values hang on the gap, and the coefficient above all on the assumption that electrons and holes have the same relaxation time. At 900 K they hold only for a perfect crystal, since a real one's defects can outnumber so few carriers. At 300 and 600 K so few carriers cross the gap that they aren't given.", "The highest power factor is sought among the dopings of 10¹⁷ to 10²¹ per cm³ that give the coefficient the carriers' own sign, and leave the Fermi level within 0.5 eV of the gap. At 300 K it is still rising at one of those limits. At 300 K its coefficient is under 100 μV/K in size, so the carriers' own conduction of heat would leave a poor thermoelectric."]}, "run_times": {"this_property": ["r²SCAN single point, 2 runs (8 atoms): 7 s (48 k-points) and 19 s (192 k-points) on 4 vCPUs (AMD EPYC).", "r²SCAN single point with band energies, 2 runs (8 atoms, 48 k-points): 14 s (bands at 20 k-points) and 38 s (bands at 41 k-points) on 4 vCPUs.", "r²SCAN+SOC single point with band energies, 3 runs (8 atoms, 48 k-points): from 21 s (bands at 30 k-points) to 22 s (bands at 60 k-points) on 16 vCPUs, summing to 65 s.", "r²SCAN+SOC single point with band energies, 4 runs (8 atoms, 48 k-points): from 21 s (bands at 7 k-points) to 24 s (bands at 6 k-points) on 4 vCPUs (AMD EPYC), summing to 92 s.", "Gaussian-process model of a hybrid's correction to the bands, 4 runs: 1 to 2 s each on 4 vCPUs (AMD EPYC), summing to 6 s.", "HSE06+SOC single point with band energies, 3 runs (8 atoms, 3×3×3 k-mesh, light settings): from 1.7 min (bands at 12 k-points) to 2.2 min (bands at 18 k-points) on 16 vCPUs (AMD EPYC), summing to 5.6 min.", "BoltzTraP2, band interpolation and Boltzmann transport, 2 runs (8 atoms, 18 bands): 48 s (130 irreducible k-points) and 54 s (170 irreducible k-points) on 4 vCPUs (AMD EPYC).", "BoltzTraP2, band interpolation and search for valleys (8 atoms, 18 bands, 130 irreducible k-points): 3 s on 4 vCPUs (AMD EPYC).", "Together these used 2.1 vCPU-hours."]}}